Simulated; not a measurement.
{"property": "capture of carriers at a defect's level", "host": "Hf₀.₅Zr₀.₅O₂ in hafnia's polar orthorhombic form, with Hf and Zr in alternate (001) planes", "formula": "HfZrO4", "space_group": "Pc", "defect": "Co on a site of Hf", "symbol": "Co_Hf", "level": "(-2/-3)", "series": ["Capture at the levels of Co_Hf in Hf₀.₅Zr₀.₅O₂ in hafnia's polar orthorhombic form, with Hf and Zr in alternate (001) planes", "Capture at the (-2/-3) level of Co_Hf in Hf₀.₅Zr₀.₅O₂ in hafnia's polar orthorhombic form, with Hf and Zr in alternate (001) planes, alone and with a neighbouring defect", "Capture at the (-2/-3) level of defects on a site of Hf in Hf₀.₅Zr₀.₅O₂ in hafnia's polar orthorhombic form, with Hf and Zr in alternate (001) planes", "Capture at the (-2/-3) level of Co on a cation's site, in several hosts"], "method": "Every value is calculated by DFT, and not measured, in our plane-wave PAW DFT code. Each is under its method's name: the screened hybrid HSE06; DD-r²SCAN, which is r²SCAN with a share of 1/ε∞ = 0.205 of unscreened exact exchange; the middle-range hybrid HISS; or plain r²SCAN, whose gap is too narrow. The cell has 144 sites, on r²SCAN's lattice, with one mean-value k-point and smooth cutoffs centred on 510 eV (HSE06 and HISS) and 540 eV (DD-r²SCAN and r²SCAN). Each charge's start came from a search of many sites, shapes and spins in r²SCAN and HSE06. HSE06 relaxed those starts. To find two states that a downhill path joins, one charge's structure is then given the other charge and relaxed. Each method relaxed both states at those spins, and followed each along the line through the minima, with closed shells kept unpolarised. Lower electronic states were searched for at both minima's structures, and not at the other points. The points take a looser SCF tolerance than the default, which moved a test's energy by under 0.2 meV. Where the carrier leaves its orbital on the defect, the difference of the two curves is extended as a straight line. Levels have Kumagai and Oba's correction (Phys. Rev. B 89, 195205), and count from that method's own band edges. The ions beyond the cell are added, as a second vibration that a point charge displaces, to the relaxation energies, Huang–Rhys factors, light, barriers and cross-sections. Cross-sections follow Alkauskas, Yan and Van de Walle (Phys. Rev. B 90, 075202), on each method's anharmonic curves. All take HSE06's electron–phonon coupling with the bands within 26 meV of the edge, uncorrected for the cell's charge, and a point charge's Sommerfeld factor at HSE06's harmonic mean mass. That analysis is by our own code. There is no spin–orbit coupling, dispersion term, vibrational entropy or narrowing of the gap by vibrations.", "lab_check": {"result": "This kind missed most of the marks that were set before it was compared with measurements. Only its levels passed. The figures are HSE06's, mostly for Si, Ge and GaN, and no gate oxide or silicon nitride was checked.", "levels": "Passed in HSE06 and DD-r²SCAN, and missed in the other two. 55 of 57 were found, and missed by 0.13 eV on average (10% of the gap), and by up to 0.67. DD-r²SCAN's missed by 0.13, HISS's by 0.18 and r²SCAN's by 0.28. Differences within a host missed by 0.14 eV, which is 90% of their mean size, though those over 0.2 eV had the right sign in 93% of pairs. The only three in oxides (Ga₂O₃ and ZnO) were all about 0.4 eV too shallow (34 to 71% of their depth). HSE06's gaps of GaN and AlN are 8% too narrow, and the other hybrids' 5 to 16% too wide. Oxides' gaps may be further off.", "relaxation_energies": "Missed. 20 were too large by 0.17 eV on average (53% of the measured mean), as an offset and not a factor, and the other hybrids' were larger still. In GaN about 0.07 eV of that comes from how the measured ones are defined. Changes within a host were good to 28%, and those over 0.1 eV had the right sign in 96% of pairs. Ten phonon energies were 37% too low, largely as they leave out the ions beyond the cell.", "light": "Missed. All 16 energies were too low, by 0.45 eV on average (17%; DD-r²SCAN's missed by 12% and HISS's by 11%) and by up to 1.3 in ZnO, though changes over 0.2 eV within a host all had the right sign. Ten widths in GaN were within 11% on average, but their order was unreliable.", "cross_sections": "Missed badly. 30 of 44 got a value. The 16 that release under three times their relaxation energy were off by a median factor of 10, and by up to 10⁵. The other 14 were off by a median factor of about 6,000, and by up to 10¹⁰ or more, nearly all too low, as were all 7 at attractive centres.", "barriers": "Missed. The cross-sections' own had a value for only 11, which missed by 0.02 eV on average, or as much as their size. Of the 16 classical barriers on the curves, 8 were under 0.1 eV, and the rest were 0.12 to 2.3 eV. So a high barrier or a small cross-section here doesn't show that the real capture is slow."}, "known_error": "A random sample, of 69 levels of 25 defects, was repeated in HSE06 in a cell about twice as large, at one k-point. In gaps over 2 eV the levels moved by 0.3% of the gap on average, the relaxation energies by 1.5% of their mean and the barriers by 5% of theirs. In narrower gaps those were 1.3%, 7% and 27%, the last mostly in a few cases. Cross-sections typically moved under twofold, but at worst by over 10⁵ (in Ge). By the later, fuller set of those repeats, about one in nine distances between the minima, and one in seven Huang–Rhys factors, moved by 10% or more. Searching 26 crossings in all coordinates changed their barriers by about 20% of their mean, and lowered 5 by over 0.1 eV. In a small cell, VASP's HSE06 repeated 172 sums of the two relaxation energies to 0.3% of their mean in the wider gaps, and to 0.5% in the narrower. In one more it ended in another electronic state, and was 55% higher. A barrier that rests on an extended curve is rough. Searching 47 defects again, with three times the random moves, found a state that was over 0.1 eV lower at 5 of their 154 stable charges (3%), all in oxides.", "definitions": "Q is the mass-weighted distance along the straight line from the higher charge's minimum (x = 0) to the lower's (x = 1). A charge's relaxation energy is its energy at the other's structure above its own minimum. Its phonon energy is from the cell's curvature along Q about that minimum, and its Huang–Rhys factor counts the phonons in its relaxation. A barrier on the curves is the least classical energy at which the two states meet, with the carrier at its band's edge. Tunnelling or a crossing off the line can make a real activation energy far lower, and a repulsive centre's field adds to it. Marcus's is (released − λ)²/4λ, for the mean relaxation energy λ, where the two are within twofold. A capture is inverted if it releases more than the final charge's relaxation energy. Light's energies are vertical ones, between the level and that band's edge. They're given where they lie in the gap and both charges keep the carrier on the defect, and don't show that it glows. A width is at half height, for a Gaussian. It takes one vibration along the line for all those in the cell, and so is narrower than they would give wherever soft and stiff ones both take part. A cross-section is for direct capture by many phonons alone, into one final structure, and is the coefficient over √(3kT/m), with the density-of-states mass. It leaves out capture through excited or hydrogen-like states, other vibrations, Auger capture and light, so a real one can be far larger. The carrier is taken to be in its band, though many oxides trap holes by themselves. A host's atom between the sites, with an empty site beside it, has sometimes just swung aside by about 1 Å, with its bonds whole. A small v is a vacancy.", "notes_with_values_in_HSE06_unless_they_name_another_method": ["In this host HSE06 traps a hole with no defect, about 0.35 eV from its band's edge. So a defect binds one only by as much as its level is deeper than that.", "Some of these results are doubtful; see the notes after them."], "band_gap_eV": {"HSE06": 5.62, "DD-r²SCAN": 6.33, "HISS": 6.49, "r²SCAN": 4.47}, "level_above_valence_band_eV": {"HSE06": 5.48, "DD-r²SCAN": 6.01, "HISS": 6.28, "r²SCAN": 4.25}, "distance_between_the_minima_u½Å": {"HSE06": 4.84, "DD-r²SCAN": 4.23, "HISS": 3.75, "r²SCAN": 5.04}, "longest_move_of_an_atom_Å": {"HSE06": 0.53, "DD-r²SCAN": 0.45, "HISS": 0.39, "r²SCAN": 0.55}, "part_of_each_relaxation_energy_from_ions_beyond_the_cell_eV": 0.29, "states": [{"charge": -2, "net_spin_μB": 3, "structure_in_HSE06": "One Co lies on a 7-fold site of Hf, with 7 O at 2.08 to 2.55 Å.", "relaxation_energy_eV": {"HSE06": 1.38, "DD-r²SCAN": 1.33, "HISS": 1.28, "r²SCAN": 1.26}, "phonon_energy_meV": {"HSE06": 23, "DD-r²SCAN": 25, "HISS": 27, "r²SCAN": 22}, "Huang_Rhys_factor": {"HSE06": 51.0, "DD-r²SCAN": 46.0, "HISS": 41.0, "r²SCAN": 48.0}}, {"charge": -3, "net_spin_μB": 2, "structure_in_HSE06": "One Co lies 0.65 Å from a 7-fold site of Hf, with 5 O at 2.02 to 2.42 Å. Of the host's other atoms, these have drawn together: O–Hf from 3.44 to 2.88 Å.", "relaxation_is_a_rough_one_from_an_extended_curve_in": "HSE06 and DD-r²SCAN", "relaxation_energy_eV": {"HSE06": 0.94, "DD-r²SCAN": 1.0, "HISS": 1.04, "r²SCAN": 0.75}, "phonon_energy_meV": {"HSE06": 18, "DD-r²SCAN": 19, "HISS": 22, "r²SCAN": 17}, "Huang_Rhys_factor": {"HSE06": 40.0, "DD-r²SCAN": 41.0, "HISS": 39.0, "r²SCAN": 31.0}}], "electron_capture": {"reaction": "Co_Hf(-2) + e⁻ → Co_Hf(-3)", "centre": "repulsive", "energy_released_eV": {"HSE06": 0.14, "DD-r²SCAN": 0.32, "HISS": 0.22, "r²SCAN": 0.22}, "barrier_rests_on_an_extended_curve_in": "r²SCAN", "Marcus's_barrier_eV": {"HSE06": 0.23, "DD-r²SCAN": 0.15, "HISS": 0.19, "r²SCAN": 0.15}, "absorbed_light_that_frees_the_carrier_eV": {"HSE06": 1.52, "DD-r²SCAN": 1.65, "HISS": 1.5, "r²SCAN": 1.48}, "doubts_on_the_cross_section": "The coupling along the line is very weak, as it is where symmetry forbids it, so other vibrations, or a band just past the edge, may carry the capture.", "direct_multiphonon_cross_section_at_300_K_cm²": {"HSE06": 8.7e-24, "DD-r²SCAN": 2.6e-22, "HISS": 2.6e-23, "r²SCAN": 2.1e-22}, "its_range_among_the_hybrids_in_decades": 1.5, "in_HSE06": {"coupling_eV_per_u½Å": 0.0016, "coupling_taken_at": "Co_Hf(-3)", "Sommerfeld_factor_at_300_K": 0.0004, "coefficient_at_300_K_cm³_per_s": 7.6e-17, "cross_section_cm²": {"150 K": "under 1e-24", "450 K": 2.9e-22}, "its_activation_energy_near_300_K_eV": 0.26}}, "hole_capture": {"reaction": "Co_Hf(-3) + h⁺ → Co_Hf(-2)", "centre": "attractive", "energy_released_eV": {"HSE06": 5.48, "DD-r²SCAN": 6.01, "HISS": 6.28, "r²SCAN": 4.25}, "barrier_rests_on_an_extended_curve_in": "HSE06, DD-r²SCAN, HISS and r²SCAN", "barrier_on_the_curves_eV": {"HSE06": "over 2.5", "DD-r²SCAN": "over 2.5", "HISS": "over 2.5", "r²SCAN": "over 2.5"}, "Marcus's_barrier_eV": {"HSE06": "over 2.5", "DD-r²SCAN": "over 2.5", "HISS": "over 2.5", "r²SCAN": "over 2.5"}, "emitted_light_eV": {"HSE06": 4.1, "DD-r²SCAN": 4.68, "HISS": 4.99, "r²SCAN": 2.98}, "its_width_at_0_K_eV": {"HSE06": 0.49, "DD-r²SCAN": 0.51, "HISS": 0.52, "r²SCAN": 0.46}, "doubts_on_the_cross_section": "In HSE06 the capture releases over three times its relaxation energy, where one vibration gives far too little, and other routes usually take over. An attractive centre often captures much faster through its hydrogen-like states.", "direct_multiphonon_cross_section_at_300_K_cm²": {"HSE06": "under 1e-24", "DD-r²SCAN": "under 1e-24", "HISS": "under 1e-24", "r²SCAN": "under 1e-24"}, "in_HSE06": {"coupling_eV_per_u½Å": 0.0085, "coupling_taken_at": "Co_Hf(-3)", "Sommerfeld_factor_at_300_K": 27.0}}, "agreement_between_methods": {"the_level_lies": {"in the gap's upper half": "HSE06, DD-r²SCAN, HISS and r²SCAN"}, "the_lower_barrier_on_the_curves_is": {"the electron's": "HSE06, DD-r²SCAN, HISS and r²SCAN"}, "the_electron's_capture_is": {"not inverted": "HSE06, DD-r²SCAN, HISS and r²SCAN"}, "the_hole's_capture_is": {"inverted": "HSE06, DD-r²SCAN, HISS and r²SCAN"}, "range_of_λ_among_the_hybrids_as_percent_of_its_mean": 0}, "atoms_in_HSE06": {"orbital_that_takes_the_carrier": "By Löwdin's projections at x = 0.4 and one k-point, which can make like atoms differ, it has 88% on Co1 (mostly d), and 1% on the half of the atoms that is furthest from the defect.", "bonds_and_near_distances_that_change_most_Å_from_-2_to_-3": ["O6–Co1 2.279 → 2.847", "O2–Hf1 3.360 → 2.885", "O3–Co1 2.134 → 2.417", "O2–Co1 2.126 → 2.023", "O4–Co1 2.183 → 2.090", "O5–Co1 2.260 → 2.340"], "columns": "atom | place at x = 0, in Å from the defect's middle | move to x = 1, in Å | moments at x = 0 and 1, in μB | Bader charges likewise", "nearest_atoms": ["Co1 | 0.00 0.00 0.00 | 0.17 0.41 0.28 | 2.73 2.00 | 1.45 0.88", "O1 | -0.97 1.63 -0.85 | -0.01 0.05 -0.03 | 0.04 0.01 | -1.34 -1.33", "O2 | 0.52 0.96 1.82 | -0.09 -0.12 0.42 | 0.04 0.01 | -1.33 -1.33", "O3 | -1.46 -1.05 1.15 | -0.06 0.00 0.03 | 0.03 0.01 | -1.36 -1.34", "O4 | 1.70 1.02 -0.91 | 0.04 0.01 -0.06 | 0.03 0.02 | -1.35 -1.34", "O5 | 1.23 -1.46 1.21 | 0.01 0.01 -0.01 | 0.03 0.02 | -1.36 -1.36", "O6 | 1.06 -1.47 -1.38 | 0.11 -0.12 -0.10 | 0.03 0.01 | -1.38 -1.36", "O7 | -1.73 -1.17 -1.46 | -0.04 -0.05 -0.04 | 0.01 0.00 | -1.35 -1.33", "Zr1 | 2.23 -0.06 2.43 | 0.01 -0.03 0.03 | 0.00 -0.02 | 2.73 2.69", "Zr2 | -0.37 2.61 2.45 | -0.03 0.00 0.02 | 0.01 -0.04 | 2.72 2.67", "Hf1 | -0.04 -0.06 4.98 | 0.01 0.01 -0.03 | 0.00 0.00 | 2.77 2.77"]}, "curves_in_HSE06": {"columns": "x | Q in u½Å | the cell's energy in eV above its own minimum, of Co_Hf(-2) | of Co_Hf(-3). Brackets mark a point that the curve leaves out, as one charge's electrons are changing their state there or before it, and a dash one that wasn't obtained.", "points": ["-1.07 | -5.16 | 2.650 | (3.053)", "-0.83 | -4.03 | 1.444 | (1.863)", "-0.59 | -2.83 | 0.640 | (1.074)", "-0.33 | -1.57 | 0.177 | (0.624)", "0.00 | 0.00 | 0.000 | (0.454)", "0.20 | 0.97 | 0.055 | 0.433", "0.40 | 1.93 | 0.205 | 0.255", "0.60 | 2.90 | 0.433 | 0.121", "0.80 | 3.87 | 0.730 | 0.033", "1.00 | 4.84 | 1.094 | 0.000", "1.42 | 6.88 | 2.139 | 0.196", "1.72 | 8.31 | 3.146 | 0.637", "2.02 | 9.78 | (4.444) | 1.419", "2.34 | 11.30 | – | 2.588"]}, "host_crystal": {"primitive_cell_Å": ["0.0000 5.0511 0.0000", "-0.0077 0.0000 5.0781", "5.2654 0.0000 -0.0080"], "supercell_matrix": [[-2, 1, -1], [1, -2, -1], [-1, -2, 1]], "nearest_image_Å": 12.5, "means_over_directions_in_r²SCAN": {"optical_permittivity": 4.88, "static_permittivity": 23.6, "mean_longitudinal_optical_phonon_meV": 83}, "masses_of_one_band_and_valley_in_HSE06": {"electron": {"density_of_states": 1.8, "harmonic_mean": 1.8}, "hole": {"density_of_states": 2.5, "harmonic_mean": 1.7}}}, "notes_on_the_results": {"notes_with_values_in_HSE06_unless_they_name_another_method": ["At the other charge's structure Co_Hf(-3) has a lower electronic state than the one whose values are given: by 0.17 eV in HISS (net spin 4 μB).", "In DD-r²SCAN and r²SCAN a second electron changes its orbital between the two states, so a real capture probably passes through an excited state.", "In r²SCAN the relaxation energy of Co_Hf(-3) is from a calculated point that the curves leave out, where the carrier has partly spread. The extended curve passes above it, at 0.89 eV, since the spreading lowers that point and the extension can overshoot, so the electron's barrier is rough.", "With no defect, this host traps electrons in HSE06, and this level is little deeper than that, if at all. "]}, "run_times": ["HSE06 relaxation and search for lower electronic states in our DFT code, 3 runs (144 atoms): 40 to 63 s each on one H100.", "HSE06 in our DFT code: both charges' relaxations, the points of both curves, and the searches for lower electronic states (144 atoms): 363 s on one H100.", "HSE06 relaxation of the perfect supercell, and band edges in the primitive cell, in our DFT code (144 atoms): 24 s on one H200.", "HSE06 electron–phonon couplings with the band edges in our DFT code (144 atoms): 120 s on one H100.", "DD-r²SCAN in our DFT code: both charges' relaxations, the points of both curves, and the searches for lower electronic states (144 atoms): 432 s on one H100.", "DD-r²SCAN relaxation of the perfect supercell, and band edges in the primitive cell, in our DFT code (144 atoms): 24 s on one H200.", "HISS in our DFT code: both charges' relaxations, the points of both curves, and the searches for lower electronic states (144 atoms): 398 s on one H100.", "HISS relaxation of the perfect supercell, and band edges in the primitive cell, in our DFT code (144 atoms): 34 s on one H200.", "r²SCAN in our DFT code: both charges' relaxations, the points of both curves, and the searches for lower electronic states (144 atoms): 1,041 s on 32 vCPUs (AMD EPYC).", "r²SCAN relaxation of the perfect supercell, and band edges in the primitive cell, in our DFT code (144 atoms): 17 s on 32 vCPUs (AMD EPYC)."]}